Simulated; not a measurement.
{"formula": "Y2Fe7B3", "space_group": "P6/mmm", "property": "orbital make-up of the electronic states", "method": {"name": "r²SCAN, with Löwdin's projections of the states", "program": "our DFT code", "known_error": "In our tests on 61 crystals, our DFT code and VASP agreed within 0.05 eV on a centre and 1 point on a share nine times in ten, but another choice of orbitals often changes a share by 10 to 60% of itself, and typically moves a centre by 0.1 eV, or by 0.3 for an early metal's d and 0.7 for a metal's p."}, "notes": ["Our DFT code projects the states on free atoms' orbitals, made orthogonal by Löwdin's method, and our own script averages over energy, so counts and shares are approximate.", "A shell's centre is the mean energy of the middle 80% of its filled states, over all its element's atoms, and its marks are the means around their 10% and 90% points. Its count includes its share of the bonds, so a formally empty shell has one too.", "Energies are from the Fermi level, and states are counted down to −12 eV, or −17 for Y 4d and B 2p. A shell may have gaps between its marks, so its centre is a mean and needn't be a level. Weight in a distant band can pull a mark far out, and the centre too.", "Densities of states are of both spins, and are converged to about 5%, except beside narrow peaks and in dips. Those at the Fermi level are averaged over about 0.1 eV, so beside a steep edge they take in its tail.", "The rest of the states lies in shells that aren't named, such as most elements' outer s, or in no orbital, as between the atoms. Most metals' empty p shells aren't projected on, so their neighbours' counts and shares take in part of that weight.", "The d shell of Y is wide enough to take in part of the neighbours' states, so its weight in the filled states and at the Fermi level can be too high.", "The remaining notes are on the crystal's structure and ground state.", "r²SCAN puts the magnetic metals Cr, Fe and Co too low in energy beside many of their compounds, so one that has been made can seem unstable, most of all where that element is among its competing phases.", "r²SCAN can give a metal moments that are too large, or that the real one lacks, and can choose the wrong order."], "caution": "The crystal's structure or ground state is in some doubt; see the notes after the results.", "values": {"filled_shells": {"Y 4d": {"electrons_per_atom": 2.2, "centre_eV": -2.55, "lower_mark_eV": -6.4, "upper_mark_eV": -0.6}, "Fe 3d": {"electrons_per_atom": 6.7, "centre_eV": -2.63, "lower_mark_eV": -4.6, "upper_mark_eV": -0.8}, "B 2p": {"electrons_per_atom": 2.8, "centre_eV": -3.62, "lower_mark_eV": -6.1, "upper_mark_eV": -1.1}}, "states_at_the_fermi_level_per_eV_per_atom": 0.26, "mean_states_per_eV_per_atom_in_ranges_from_the_fermi_level": {"−1.5 to 0 eV": 0.87, "−0.3 to 0 eV": 0.35, "0 to 0.3 eV": 0.31, "0 to 1.5 eV": 0.68}, "shares_at_the_fermi_level_percent": {"Fe 3d": 65, "Y 4d": 13, "B 2p": 10, "the rest": 11}, "states_at_the_fermi_level_per_eV_per_atom_of_its_element": {"Y 4d": 0.21, "Fe 3d": 0.29, "B 2p": 0.11}}, "structure": {"cell": {"a": 5.165, "c": 13.037}, "sites": [["Y", "1a", 0, 0, 0], ["Y", "1b", 0, 0, 0.5], ["Y", "2e", 0, 0, 0.2601], ["Fe", "2c", "1/3", "2/3", 0], ["Fe", "6i", 0.5, 0, 0.1546], ["Fe", "6i", 0.5, 0, 0.385], ["B", "2d", "1/3", "2/3", 0.5], ["B", "4h", "1/3", "2/3", 0.269]], "relaxed_in": "r²SCAN", "starting_structure": "a guess, made by putting other elements into another crystal's structure, and relaxing or resizing it with learned potentials"}, "ground_state": {"method": "r²SCAN", "program": "our DFT code", "energy_above_hull_meV_per_atom": 50, "magnetic_order": "antiferromagnetic"}, "notes_on_the_results": {"notes": ["Within 1.5 eV of the Fermi level the density of states, per eV and atom and averaged over about 0.1 eV, is highest (1.34) at −1.25 eV. Within 1.5 eV of the Fermi level it is lowest (0.26) at the Fermi level.", "The remaining notes are on the crystal's structure and ground state.", "Against the structure on which the magnetic orders were first compared, the lowest one's relaxation strains the crystal by up to 2.5% and shifts atoms by up to 0.05 Å."]}, "run_times": {"this_property": ["Our DFT code, r²SCAN single point with density of states (48 atoms, 192 k-points, 675-point k-mesh for the density of states, spin-polarised): 11 min on 16 vCPUs (Intel Xeon)."]}}